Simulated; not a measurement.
{"formula": "HoCuW2O8", "space_group": "P2/c", "property": "electric field gradients and quadrupole couplings", "method": {"name": "r²SCAN", "program": "our DFT code", "known_error": "In our tests on 74 crystals, 83 quadrupole couplings of various elements lay typically 10% from the measured ones, and within 25% four times in five, though small ones can be far off."}, "notes": ["The gradients are for atoms at rest. Vzz is the tensor's principal value of largest size. A coupling is the size of eQVzz/h, for the isotope's tabulated quadrupole moment Q (Stone, IAEA, INDC(NDS)-0833, 2021). A site's number counts its element's sites in the structure's order.", "Spin–orbit coupling is left out, which can move the gradients at and beside W. In our tests it moved some heavy elements' by next to nothing, and Bi's in Bi₂Se₃ by over half.", "We haven't compared a gradient at W with measurement, so the known error doesn't cover it.", "Any hyperfine field from the 4f moments of Ho is left out.", "The remaining notes are on the crystal's structure and ground state.", "Ho is calculated as trivalent, with its 4f electrons held in the core, so their moment and levels are left out. Its PAW file is pslibrary's, regenerated with an added f projector that was set by agreement with VASP.", "r²SCAN binds monovalent Cu in oxides too weakly against divalent Cu and the metal, by about 0.1 eV for each Cu atom in our test against measurement. So it makes Cu₂O unstable against CuO and Cu, though the real one is stable.", "r²SCAN puts Cu's and Ag's filled d levels too high, so such a compound's gap is typically 0.8 to 1.5 eV too narrow, and can close.", "The ground state's values with spin–orbit coupling are our DFT code's without it, plus the changes that VASP finds in r²SCAN, since our DFT code can't add it with our PAW files that hold 4f electrons in the core."], "caution": "Some of these results are doubtful; see the notes after them.", "values": {"sites": {"Ho": {"Vzz_1e21_V_per_m2": null}, "Cu": {"Vzz_1e21_V_per_m2": 2.37, "asymmetry": 0.84, "Vzz_axis": "along b", "isotope": "63Cu", "quadrupole_coupling_size_MHz": 12.6, "highest_NQR_line_MHz": 7.0}, "W": {"Vzz_1e21_V_per_m2": 21.5, "asymmetry": 0.97}, "O1": {"Vzz_1e21_V_per_m2": 3.23, "asymmetry": 0.85, "isotope": "17O", "quadrupole_coupling_size_MHz": 2.0, "highest_NQR_line_MHz": 0.541}, "O2": {"Vzz_1e21_V_per_m2": -2.04, "asymmetry": 0.17, "isotope": "17O", "quadrupole_coupling_size_MHz": 1.26, "highest_NQR_line_MHz": 0.377}, "O3": {"Vzz_1e21_V_per_m2": 2.57, "asymmetry": 0.93, "isotope": "17O", "quadrupole_coupling_size_MHz": 1.59, "highest_NQR_line_MHz": 0.425}, "O4": {"Vzz_1e21_V_per_m2": 3.03, "asymmetry": 0.72, "isotope": "17O", "quadrupole_coupling_size_MHz": 1.87, "highest_NQR_line_MHz": 0.519}}}, "structure": {"cell": {"a": 4.988, "b": 5.839, "c": 10.834, "beta": 113.55}, "sites": [["Ho", "2e", 0, 0.1925, 0.25], ["Cu", "2f", 0.5, 0.785, 0.25], ["W", "4g", 0.235, 0.3214, 0.9836], ["O", "4g", 0.1482, 0.4175, 0.615], ["O", "4g", 0.2115, 0.1286, 0.1075], ["O", "4g", 0.2716, 0.1312, 0.861], ["O", "4g", 0.3512, 0.3861, 0.4068]], "relaxed_in": "r²SCAN", "starting_structure": "a measured one from the Crystallography Open Database"}, "ground_state": {"method": "r²SCAN", "program": "our DFT code", "energy_above_hull_meV_per_atom": 16, "magnetic_order_without_4f_moments": "none"}, "notes_on_the_results": {"notes": ["In 10²¹ V/m², Vzz comes out as +15.7 (asymmetry 0.76) at Ho. That isn't given as a value, since the 4f electrons are frozen as a round shell, which leaves out their own gradient.", "By Löwdin's projections, Cu's d orbitals hold 9.70 electrons, and dxy + dx²−y² − (dxz + dyz)/2 − dz² is −0.07, with z along the axis of Vzz. These counts move charge from anions to cations, so they compare only between sites with like neighbours, and to about 0.03 electron. A positive imbalance makes Vzz more positive, but uneven p orbitals, which aren't counted, often outweigh it.", "Where the asymmetry is near 1, Vzz's sign and axis say little."]}, "run_times": {"this_property": ["Our DFT code, r²SCAN single point with electric field gradients (24 atoms, 140 k-points): 21 s on 16 vCPUs (AMD EPYC).", "Our DFT code, r²SCAN single point (24 atoms, 140 k-points): 26 s on 16 vCPUs (AMD EPYC).", "Together these used 13 vCPU-minutes."]}}